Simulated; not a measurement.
{"formula": "Na3GaSe3", "space_group": "P2_1/c", "property": "relaxed structure and formation energy", "method": {"name": "r²SCAN+rVV10", "program": "dft"}, "notes": ["A learned potential took the relaxation's first steps, and DFT finished it. No distortion of lower symmetry was looked for, except any that an order of spins or orbitals brings, so the crystal may be unstable against one.", "The hull is built from a list of measured and predicted phases of these elements, in the same method. Most of those were relaxed by a learned potential and then loosely by DFT, which in a few left the potential's cell as it was.", "A label such as Na1 counts that element's sites, in the structure's order.", "The formation energy is relative to bcc Na, α-Ga and trigonal Se.", "Our list of phases has no other structure of this formula, so none was compared.", "The gap in r²SCAN+rVV10 is typically 20 to 30% too narrow, by our tests."], "values": {"formation_energy_eV_per_atom": -1.139, "energy_above_hull_meV_per_atom": 0, "cohesive_energy_eV_per_atom": 3.22, "band_gap_eV": 2.8, "gap_is_direct": false, "least_direct_gap_eV": 2.87, "density_g_per_cm3": 3.59, "volume_Å3_per_atom": 24.8, "magnetic_order": "none", "dimensions_of_bonding": 3, "is_polar": false, "nearest_neighbours_Å": {"Ga–Se": 2.36, "Na–Se": 2.86}, "neighbours": {"Na1": "6 Se at 2.91 to 3.58 Å and 2 Ga at 3.10 and 3.43 Å [NaSe₆ octahedron, uneven bonds, angles 71 to 102°]", "Na2": "6 Se at 2.86 to 3.38 Å and 2 Ga at 3.23 and 3.26 Å [NaSe₆ octahedron, uneven bonds, angles 66 to 110°]", "Na3": "6 Se (4 at 2.98 to 3.03 and 2 at 3.41 to 3.45 Å) [NaSe₆ octahedron, uneven bonds, angles 76 to 98°]", "Ga": "4 Se (2 at 2.36, 1 at 2.43 and 1 at 2.48 Å) [GaSe₄ tetrahedron, angles 97 to 113°]", "Se1 and Se2": "1 Ga at 2.36 Å and 6 Na at 2.86 to 3.27 Å", "Se3": "2 Ga at 2.43 and 2.48 Å (83° apart) and 6 Na (1 at 2.91 and 5 at 3.32 to 3.58 Å)"}, "shortest_distances_of_other_pairs_Å": {"Ga–Ga": 3.26, "Na–Na": 3.59}, "lowest_mixture_of_other_formulas": [{"formula": "Na4Ga2Se5", "space_group": "P2_1/c", "share_of_atoms": 0.524, "formation_energy_eV_per_atom": -1.1, "structure_is_by_analogy": true}, {"formula": "Na5GaSe4", "space_group": "P2_1/m", "share_of_atoms": 0.476, "formation_energy_eV_per_atom": -1.175, "structure_is_by_analogy": true}], "energy_above_that_mixture_meV_per_atom": -3}, "structure": {"cell": {"a": 7.422, "b": 7.149, "c": 14.938, "beta": 118.82}, "sites": [["Na", "4e", 0.0603, 0.0287, 0.2834], ["Na", "4e", 0.2768, -0.0022, 0.1072], ["Na", "4e", 0.3148, 0.4973, 0.099], ["Ga", "4e", 0.3308, 0.642, 0.416], ["Se", "4e", 0.0423, 0.7428, 0.9251], ["Se", "4e", 0.3436, 0.7414, 0.2685], ["Se", "4e", 0.3506, 0.2041, 0.9285]], "relaxed_in": "r²SCAN+rVV10", "before_relaxation": {"source": "a calculated one from the Materials Project", "space_group": "P2_1/c", "cell": {"a": 7.464, "b": 7.231, "c": 15.051, "beta": 119.21}, "sites": [["Na", "4e", 0.0563, 0.031, 0.2853], ["Na", "4e", 0.2753, 0.0015, 0.1068], ["Na", "4e", 0.3127, 0.5031, 0.1039], ["Ga", "4e", 0.3332, 0.6455, 0.4179], ["Se", "4e", 0.0464, 0.7403, 0.9278], ["Se", "4e", 0.3436, 0.7488, 0.2711], ["Se", "4e", 0.3459, 0.1973, 0.9265]]}}, "notes_on_the_results": {"notes": ["Through its 6 Se, Na1 shares faces with 2 Na and 1 Ga, edges with 6 Na and 1 Ga, and corners with 12 Na (Na–Se–Na 110 to 151°) and 3 Ga. Through its 6 Se, Na2 shares faces with 2 Na and 2 Ga, edges with 6 Na, and corners with 12 Na (Na–Se–Na 110 to 147°) and 2 Ga. Through its 6 Se, Na3 shares faces with 2 Na, edges with 6 Na and 2 Ga, and corners with 12 Na (Na–Se–Na 112 to 151°) and 4 Ga. Through its 4 Se, Ga shares faces with 3 Na, edges with 3 Na and 1 Ga, and corners with 9 Na.", "The relaxed crystal is itself among the listed phases, one from the Materials Project, and the Materials Project or the COD lists a sample in its space group.", "No moments survive from a start with parallel spins.", "The band gap is indirect, from a point near k = (0.39, 0, −0.31) to Γ. The least direct gap lies at Γ. Here k is in the reciprocal axes of the conventional cell."], "on_the_method": {"known_error": "On compounds with a large volume per atom in our tests, it missed measured formation enthalpies by 0.06 eV per atom and volumes by 1.7% on average. Its competing phases and elements may have used any of our builds. Put on one zero, their energies agreed within 0.13 meV per atom in nine of ten, but about one magnetic run in fifty ended in another state."}}, "run_times": {"relaxation_and_ground_state": ["r²SCAN+rVV10 single point, 2 runs (28 atoms): 17 s (18 k-points, spin-polarised) and 17 s (60 k-points) on 16 vCPUs (AMD EPYC).", "r²SCAN+rVV10 relaxation (28 atoms, 18 k-points, 5 steps): 23 s on 16 vCPUs (AMD EPYC).", "r²SCAN+rVV10 single point with band energies, 2 runs (28 atoms, 18 k-points): 16 s (bands at 22 k-points) and 26 s (bands at 43 k-points) on 16 vCPUs (AMD EPYC).", "Together these used 26 vCPU-minutes."]}}